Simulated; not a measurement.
{"formula": "Ag2Sb", "space_group": "C2/m", "property": "Bader charges", "method": {"name": "r²SCAN, with Bader's analysis of the density", "program": "our DFT code", "known_error": "In our tests on over 100 crystals, our DFT code's and VASP's mean charges of an element differed by 0.01 e in the median, and by about 0.3 e at most, in perchlorates, where our DFT code's match a calculation with all the electrons."}, "notes": ["A Bader charge is not an oxidation state: in a salt it's usually smaller, and in an alloy it also counts how the atoms share the space.", "Our own script averages the atoms' charges, and gives any maximum of the density on a bond between two like atoms of a non-metal or metalloid to those atoms.", "Electrons between the atoms, as in an electride, count as an atom's unless the density has a maximum there.", "The values leave out spin–orbit coupling."], "structure": {"cell": {"a": 11.309, "b": 3.112, "c": 7.609, "beta": 112.43}, "sites": [["Ag", "4i", 0.0536, 0, 0.2793], ["Ag", "4i", 0.3657, 0, 0.9798], ["Sb", "4i", 0.332, 0, 0.3373]], "relaxed_in": "r²SCAN", "starting_structure": "a calculated one from the Alexandria database"}, "values": {"mean_charges_e": {"Ag": 0.01, "Sb": -0.03}, "mean_basin_volumes_Å3": {"Ag": 18.4, "Sb": 25.1}}, "ground_state": {"method": "r²SCAN", "program": "our DFT code", "energy_above_hull_meV_per_atom": 102, "magnetic_order": "none"}, "notes_on_the_results": {"notes": ["The remaining notes are on the crystal's structure and ground state.", "Another structure of this formula, one built by analogy in space group P4/nmm, lies 44 meV per atom below the crystal."]}, "run_times": {"this_property": ["Our DFT code, r²SCAN single point with Bader charges (6 atoms, 800 k-points): 36 s on 4 vCPUs (AMD EPYC)."]}}